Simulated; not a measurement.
{"formula": "Ba3Fe2InO8", "space_group": "P-3m1", "property": "band gap and magnetic moments under pressure", "method": {"name": "r²SCAN+U (U = 2.5 eV on Fe), from cells of slightly less and more volume with the shape and atoms relaxed, at 0 K", "program": "dft", "known_error": "In our tests of r²SCAN on nine mostly stiff crystals without moments, the gap's dE/d ln V was on average 1.0 eV from the measured one and its dE/dP 7 meV per GPa, though a soft crystal's error per GPa can be many times that, and those tests say nothing of a magnet's slopes."}, "notes": ["The remaining notes are on the crystal's structure and ground state.", "In our tests on oxides, the gap in r²SCAN with a U missed measured ones by 0.5 eV on average, and was about as often too wide as too narrow.", "r²SCAN+U can choose the wrong magnetic order, or give one to a crystal that really has none."], "caution": "Some of these results are doubtful; see the notes after them.", "structure": {"cell": {"a": 5.861, "c": 7.47}, "sites": [["Ba", "1a", 0, 0, 0], ["Ba", "2d", "1/3", "2/3", 0.3448], ["Fe", "2d", "1/3", "2/3", 0.7815], ["In", "1b", 0, 0, 0.5], ["O", "2d", "1/3", "2/3", 0.0176], ["O", "6i", 0.1666, 0.8334, 0.6782]], "relaxed_in": "r²SCAN+U (U = 2.5 eV on Fe)", "starting_structure": "a calculated one from the Alexandria database"}, "values": {"gap_slope_with_pressure_meV_per_GPa": 1.0, "gap_slope_with_log_volume_eV": -0.09, "least_direct_gap_slope_with_log_volume_eV": -0.54, "log_moment_slope_with_log_volume": 0.06, "hydrostatic_bulk_modulus_GPa": 92.6}, "ground_state": {"method": "r²SCAN+U", "program": "dft", "energy_above_hull_meV_per_atom": 74, "band_gap_eV": 0.09, "magnetic_order": "antiferromagnetic"}, "notes_on_the_results": {"notes": ["With 1% less and more volume (steps of 0.01 in ln V), and the shape and atoms relaxed, in the same magnetic order, the pressure changes by +0.94 and −0.91 GPa, which is a bulk modulus of 92.6 GPa. Each 1% of volume changes a by 0.38% and c by 0.24%.", "The r²SCAN+U gap changes by +1 meV when squeezed and by −1 meV when stretched, so dE/d ln V is −0.09 eV and dE/dP is 1.0 meV per GPa.", "The least direct gap changes by +5 meV when squeezed and by −6 meV when stretched, so its dE/d ln V is −0.54 eV and its dE/dP is 5.8 meV per GPa.", "The integral of the spin density's size, which is 0.65 μB per atom, changes by −0.06% when squeezed and by +0.06% when stretched, so d ln m/d ln V is 0.06.", "A slope of under 1 eV in the volume is within the method's error, so even its sign is unsure.", "The remaining notes are on the crystal's structure and ground state.", "In its magnetic order, a distortion strains the crystal by up to 1.1% and shifts atoms by up to 0.07 Å, which is averaged out in the structure that is given."]}, "run_times": {"this_property": ["r²SCAN+U relaxation in a fixed cell, 7 runs (28 atoms, 200 k-points, spin-polarised): from 93 s (3 steps) to 3.4 min (5 steps) on 16 vCPUs (Intel Xeon), summing to 17 min.", "r²SCAN+U single point with band energies, 3 runs (28 atoms, 200 k-points, bands at 166 k-points, spin-polarised): 1.9 to 2.9 min each on 16 vCPUs (Intel Xeon), summing to 7.7 min.", "Together these used 6.6 vCPU-hours."]}}